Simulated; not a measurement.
{"property": "core-level binding energies and their shifts (XPS)", "surface": "fluorinated monoclinic HfO₂(-111), with 18.3 F per nm²", "species": "SiMe3Cl (chlorotrimethylsilane), adsorbed whole. Its Cl is bonded to 1 Hf of the surface. Within the slab 3 Hf–O and 6 Hf–F bonds opened and 5 Hf–F bonds formed.", "structure_from": "r²SCAN+rVV10 in our DFT code relaxed it, after a search with a learned potential. It's the lowest structure found in which the adsorbate stays whole, and its reactions, which may lead lower, weren't searched for. In that functional it lies at -0.69 eV from the clean slab and the free adsorbate.", "series": ["Core levels after adsorption of trimethylsilyl compounds, Me3SiX, on fluorinated monoclinic HfO₂(-111), with 18.3 F per nm², changing the group X", "Core levels after adsorption of the methylchlorosilanes on fluorinated monoclinic HfO₂(-111), with 18.3 F per nm², changing the number of Cl", "Core levels after adsorption of SiMe3Cl on fluorinated crystalline oxides, changing the oxide", "Core levels after adsorption of SiMe3Cl on monoclinic HfO₂(-111), changing how the surface is ended"], "slab": "The slab was cut from the bulk crystal, with 3 trilayers, of which the lowest is held. Some of the top layer's O were each exchanged for two F, at places that were sought with the learned potential PET-MAD and ranked in r²SCAN+rVV10. That layer is an oxyfluoride, with about a quarter of the F below the surface. Its back has the same ending, which is held too. Here its cell has 48 F, 36 Hf, 48 O, Si, 3 C, 9 H and Cl in all, on 1.31 nm², which makes 0.76 of the added species per nm². The clean face is metastable, as a rearranged form of a slab of 132 atoms lies about 2.0 eV lower in r²SCAN+rVV10.", "definition": "A binding energy is the energy that takes one electron out of that atom's core shell, with the other electrons relaxed and the nuclei held, as in the main line of an X-ray photoelectron spectrum (XPS). It counts from the clean face's vacuum level, with the substrate's own lines held where they are on the clean face, as spectra are aligned in practice. A measured spectrum counts from the sample's Fermi level, and so lies several eV lower, so it's the distances between the lines here, the substrate's included, that compare with one. A shift is this line less the other, so that a positive one is a higher binding energy. Its initial-state part is the change in the depth of the shell's Kohn–Sham level without a hole, and its final-state part is the rest, which is negative where the hole is better screened. Satellites, multiplets and vibrations are left out.", "method": "Plane-wave PAW DFT in VASP 6.6.1, in r²SCAN, HSE06 and PBEsol, all on that one structure, with a cutoff of 450 eV, real-space projectors, Gaussian smearing of 0.05 eV, the Γ point, and the Coulomb kernel cut off across the vacuum. The PAW files are F, Hf_sv_GW, O, Si_GW, C, H and Cl_GW. Each energy is the difference of two self-consistent total energies, with and without the hole (ΔSCF). The hole is spherical and has no spin, and the rest of the core is frozen. The runs have no spin. The electron leaves the slab. Our own classical correction turns the thin slab, with a hole in every cell, into a thick solid with one hole. It treats the hole as a charge in a layered dielectric (after Komsa and Pasquarello, Phys. Rev. Lett. 110, 095505, 2013), whose permittivity is the slab's own answer to a field in r²SCAN. With a hole the bands' fillings are held, with few or no empty bands, so VASP's warnings of too few bands and of their order are expected. The energy is minimised until a step gains under 3 meV, or for at most 16 steps (twice, if those still gain over 30), in PBEsol from the ground state's orbitals, and then in each other functional from the last one's. That aims at the state which grows out of the ground state, though where the hole pulls an empty level down, electrons can drift into it. Charges are Bader's, from critic2, and count the hole's own. They're only a rough guide to a shift, since a hole makes its atom's basin swell, and the border between two atoms of one element moves easily. So a species' gain of Bader electrons overstates what the hole draws from the slab, most of all where its atom is bonded to the surface. A bond here is a distance within about 0.4 Å of the sum of two covalent radii.", "scale": "The calculation gives only differences, so each functional is made to match one measured line of each element, which no shift depends on: Si 2p3/2 at 107.1 eV in SiH4 gas (our estimate from the 107.3 eV that Ozaki et al., 2016 give for Si 2p, which we take for the doublet's centre); Cl 2p3/2 at 207.39 eV in HCl gas (as given by Beach, 1985); C 1s at 290.84 eV in CH4 gas (as given by Wang and Chong, 2025); Hf 4f7/2 at 14.2 eV from the Fermi level in hafnium (as given by the X-Ray Data Booklet), with HSE06 made to match r²SCAN on HfCl4 gas instead; O 1s at 539.9 eV in H2O gas (as given by Ozaki et al., 2016); F 1s at 694.31 eV in HF gas (as given by Beach, 1985). ", "known_errors": "Our lab check was on OH, water and small molecules on oxides, half of them on TiO₂. r²SCAN missed 14 measured shifts between two lines of one element in one sample by 0.30 eV on average, or 11% of their mean size (HSE06 by 0.31 eV and PBEsol by 0.29 eV), and by 1.1 at most, and had the right sign in 14 of the 14 of 0.2 eV or more. It missed 4 distances between lines of unlike elements by 0.34 eV on average, or 0.16% (HSE06 by 0.26 eV and PBEsol by 0.53 eV), and by 0.5 at most. That met our own marks. It had no case like this one, with such a species on this sort of substrate, so these values' errors may be larger. A transition metal's own line in a compound is less sure: r²SCAN missed 6 measured shifts of Ti, Cr, Fe and Co between gases by 0.45 eV on average, or 18% (HSE06 by 0.30 eV). The scale of Hf is set in a metallic crystal, and carries over to other materials less well. On such scales r²SCAN's binding energies of gases were off from measurements by -0.1 to +0.1 eV for Sn, -1.2 to -0.3 eV for Ti, -1.1 to -0.3 eV for Cr, +0.3 to +0.4 eV for Fe and +0.2 to +0.9 eV for Co (at most 0.3%), and no other element was tested. A distance between such a line and another element's has that error too, and shifts between like compounds should be surer. On the molecules by which we chose the PAW files, r²SCAN's shifts differed on average from those of all-electron PySCF, whose whole core relaxes, by 0.18 eV for Si (7%; 6 molecules; 0.11 eV in the final-state part alone), 0.09 eV for Cl (3%; 7 molecules; 0.03 eV in the final-state part alone), 0.05 eV for C (1%; 10 molecules; 0.03 eV in the final-state part alone), 0.04 eV for Hf (2%; 3 molecules; 0.25 eV in the final-state part alone), 0.03 eV for O (2%; 8 molecules; 0.05 eV in the final-state part alone) and 0.03 eV for F (3%; 8 molecules; 0.01 eV in the final-state part alone). In tests on a few insulators and semiconductors, a line moved by 0.03 eV on average and 0.16 at most with the holes twice as far apart, at the same coverage (21 holes, in PBEsol); by 0.03 eV on average and 0.10 at most with a thicker slab (9 holes, in PBEsol); by 0.01 eV on average and 0.08 at most with a finer k-mesh (15 holes, in PBEsol); by 0.03 eV on average and 0.13 at most with a cutoff of 600 eV and exact projectors (9 holes, in r²SCAN). Between our thin slabs of one compound, the distance of the substrate's own lines from each other varies by up to about 0.4 eV (0.7 in SrTiO₃). No shift of a surface species from a free molecule was checked against measurements, and such a one also has the error of the face's vacuum level. The lines are for this coverage, and include the field of the species in the other cells. In three PBEsol tests outside metals, a quarter of the coverage moved a line by 0.14 to 0.37 eV, or 14 to 27% of the species' change to the vacuum level. A line also depends on its structure: bonds 0.02 Å shorter moved one molecule's Hf 4f by 0.22 eV.", "not_calculated": "The lines of 4 further sorts of atom in or beside the species.", "substrate": {"about": "Its own lines are of a hole on one atom near the clean slab's middle, which is only 5 Å under its outermost atoms, moved by their initial-state shifts to the mean of that element's atoms there.", "binding_energy_eV": {"Hf 4f7/2": {"r²SCAN": 23.8, "HSE06": 23.9, "PBEsol": 23.3}, "O 1s": {"r²SCAN": 537.84, "HSE06": 537.95, "PBEsol": 537.83}}, "standard_deviation_of_those_atoms'_levels_in_r²SCAN_eV": {"Hf": 0.08, "O": 0.21}, "electronic_permittivity_in_the_slab's_middle_in_r²SCAN": 4.4, "change_of_the_vacuum_level_from_the_clean_face's_in_r²SCAN_eV": -1.41}, "lines": [{"line": "Si 2p3/2", "atom": "Si1", "which_is": "Si in SiMe3Cl, bonded to 3 C and Cl", "atoms_like_it_with_itself": 1, "bond_lengths_ang": {"C": [1.84, 1.85, 1.85], "Cl": [2.21]}, "height_over_the_clean_face's_outermost_heavy_atom_ang": 2.0, "binding_energy_eV": {"r²SCAN": 108.08, "HSE06": 108.19, "PBEsol": 107.96}, "shifts": [{"from": "free SiMe3Cl's Si bonded to 3 C and Cl", "eV": {"r²SCAN": 1.17, "HSE06": 1.24, "PBEsol": 1.07}, "initial-state_part_in_r²SCAN_eV": 2.07, "final-state_part_in_r²SCAN_eV": -0.9}], "in_r²SCAN": {"bader_charge_without_and_with_the_hole_e": [2.77, 1.77], "species'_gain_of_bader_electrons_with_the_hole": 0.08, "correction_for_the_hole's_images_already_included_eV": 2.94}}, {"line": "Cl 2p3/2", "atom": "Cl2", "which_is": "Cl in SiMe3Cl, bonded to Si, and to Hf of the surface", "atoms_like_it_with_itself": 1, "bond_lengths_ang": {"Si": [2.21], "surface Hf": [2.65]}, "height_over_the_clean_face's_outermost_heavy_atom_ang": 0.3, "binding_energy_eV": {"r²SCAN": 206.8, "HSE06": 206.86, "PBEsol": 206.66}, "shifts": [{"from": "free SiMe3Cl's Cl bonded to Si", "eV": {"r²SCAN": 1.48, "HSE06": 1.56, "PBEsol": 1.34}, "initial-state_part_in_r²SCAN_eV": 2.89, "final-state_part_in_r²SCAN_eV": -1.41}], "in_r²SCAN": {"bader_charge_without_and_with_the_hole_e": [-0.72, 0.0], "species'_gain_of_bader_electrons_with_the_hole": 0.14, "correction_for_the_hole's_images_already_included_eV": 2.73}}, {"line": "C 1s", "atom": "C3", "which_is": "C in SiMe3Cl, bonded to 3 H and Si", "atoms_like_it_with_itself": 3, "bond_lengths_ang": {"H": [1.09, 1.09, 1.09], "Si": [1.85]}, "height_over_the_clean_face's_outermost_heavy_atom_ang": 2.4, "binding_energy_eV": {"r²SCAN": 290.97, "HSE06": 291.05, "PBEsol": 290.93}, "shifts": [{"from": "free SiMe3Cl's C bonded to 3 H and Si", "eV": {"r²SCAN": 0.82, "HSE06": 0.88, "PBEsol": 0.74}, "initial-state_part_in_r²SCAN_eV": 1.69, "final-state_part_in_r²SCAN_eV": -0.87}], "in_r²SCAN": {"bader_charge_without_and_with_the_hole_e": [-0.72, -1.42], "species'_gain_of_bader_electrons_with_the_hole": 0.06, "range_of_the_like_atoms'_initial-state_shifts_from_this_one_eV": [-0.27, 0.01], "correction_for_the_hole's_images_already_included_eV": 3.0}}, {"line": "Hf 4f7/2", "atom": "Hf4", "which_is": "surface Hf bonded to 3 O and 3 F, and to Cl of the species", "atoms_like_it_with_itself": 1, "bond_lengths_ang": {"O": [1.96, 1.97, 2.12], "F": [2.03, 2.1, 2.2], "species Cl": [2.65]}, "height_over_the_clean_face's_outermost_heavy_atom_ang": -2.2, "binding_energy_eV": {"r²SCAN": 24.67, "HSE06": 24.79, "PBEsol": 24.1}, "shifts": [{"from": "the substrate's own line", "eV": {"r²SCAN": 0.86, "HSE06": 0.89, "PBEsol": 0.8}, "initial-state_part_in_r²SCAN_eV": 0.71, "final-state_part_in_r²SCAN_eV": 0.15}], "in_r²SCAN": {"bader_charge_without_and_with_the_hole_e": [2.65, 2.81], "correction_for_the_hole's_images_already_included_eV": 2.41}}, {"line": "O 1s", "atom": "O5", "which_is": "surface O bonded to 3 Hf", "atoms_like_it_with_itself": 3, "bond_lengths_ang": {"Hf": [2.04, 2.08, 2.09]}, "height_over_the_clean_face's_outermost_heavy_atom_ang": -4.7, "binding_energy_eV": {"r²SCAN": 537.36, "HSE06": 537.47, "PBEsol": 537.36}, "shifts": [{"from": "the substrate's own line", "eV": {"r²SCAN": -0.48, "HSE06": -0.48, "PBEsol": -0.47}, "initial-state_part_in_r²SCAN_eV": -0.38, "final-state_part_in_r²SCAN_eV": -0.1}], "in_r²SCAN": {"bader_charge_without_and_with_the_hole_e": [-1.27, -0.77], "range_of_the_like_atoms'_initial-state_shifts_from_this_one_eV": [-0.07, 0.26], "correction_for_the_hole's_images_already_included_eV": 2.25}}, {"line": "F 1s", "atom": "F6", "which_is": "surface F bonded to 2 Hf", "atoms_like_it_with_itself": 2, "bond_lengths_ang": {"Hf": [1.98, 2.41]}, "height_over_the_clean_face's_outermost_heavy_atom_ang": -0.4, "binding_energy_eV": {"r²SCAN": 692.16, "HSE06": 692.17, "PBEsol": 692.03}, "in_r²SCAN": {"bader_charge_without_and_with_the_hole_e": [-0.72, 0.0], "range_of_the_like_atoms'_initial-state_shifts_from_this_one_eV": [0.0, 0.27], "correction_for_the_hole's_images_already_included_eV": 2.52}}, {"line": "F 1s", "atom": "F7", "which_is": "surface F bonded to 2 Hf", "atoms_like_it_with_itself": 2, "bond_lengths_ang": {"Hf": [2.06, 2.14]}, "height_over_the_clean_face's_outermost_heavy_atom_ang": -1.1, "binding_energy_eV": {"r²SCAN": 692.89, "HSE06": 692.93, "PBEsol": 692.7}, "in_r²SCAN": {"bader_charge_without_and_with_the_hole_e": [-0.72, 0.0], "range_of_the_like_atoms'_initial-state_shifts_from_this_one_eV": [0.0, 0.48], "correction_for_the_hole's_images_already_included_eV": 2.44}}, {"line": "Hf 4f7/2", "atom": "Hf8", "which_is": "surface Hf bonded to 4 O and 3 F", "atoms_like_it_with_itself": 1, "bond_lengths_ang": {"O": [1.99, 2.08, 2.1, 2.14], "F": [2.06, 2.15, 2.24]}, "height_over_the_clean_face's_outermost_heavy_atom_ang": -2.7, "binding_energy_eV": {"r²SCAN": 24.55, "HSE06": 24.68, "PBEsol": 24.01}, "shifts": [{"from": "the substrate's own line", "eV": {"r²SCAN": 0.75, "HSE06": 0.79, "PBEsol": 0.71}, "initial-state_part_in_r²SCAN_eV": 0.58, "final-state_part_in_r²SCAN_eV": 0.17}], "in_r²SCAN": {"bader_charge_without_and_with_the_hole_e": [2.67, 2.84], "correction_for_the_hole's_images_already_included_eV": 2.33}}], "agreement_of_the_functionals": {"shifts_whose_sign_they_agree_on": 6, "shifts_whose_sign_they_disagree_on": 0, "their_mean_span": "0.12 eV, or 13% of the shifts' mean size"}, "clean_face's_top_atoms'_binding_energies_in_r²SCAN_eV": ["F bonded to Hf, 0.0 Å deep: 690.96", "Hf bonded to 5 F and 3 O, 1.8 Å deep: 24.59", "O bonded to 3 Hf, 1.9 Å deep: 538.40", "F bonded to 2 Hf, 0.9 Å deep: 692.22", "F bonded to 3 Hf, 1.4 Å deep: 693.89", "Hf bonded to 5 F and 4 O, 2.1 Å deep: 25.17", "Hf bonded to 3 O and 4 F, 2.2 Å deep: 24.73", "Hf bonded to 3 F and 4 O, 2.7 Å deep: 24.60"], "structure": {"about": "In Å, with z along the outward normal. The atoms with lines are numbered, and the rest of the species and the slab's nearest atoms follow.", "cell_ang": [[11.87, 0.0, 0.0], [-4.945, 11.033, 0.0], [0.0, 0.0, 25.0]], "atoms": ["Si1 0.00 0.00 0.00", "Cl2 1.34 0.16 -1.75", "C3 -0.25 1.78 0.42", "Hf4 0.45 0.12 -4.25", "O5 4.04 6.15 -6.70", "F6 4.86 4.12 -2.40", "F7 2.67 2.64 -3.13", "Hf8 3.87 2.29 -4.76", "H -0.83 1.86 1.35", "H 0.69 2.30 0.57", "H -0.82 2.28 -0.37", "C 1.12 -0.94 1.14", "H 0.63 -1.07 2.11", "H 1.33 -1.92 0.72", "H 2.06 -0.42 1.30", "C -1.55 -0.90 -0.41", "H -1.35 -1.89 -0.81", "H -2.09 -1.02 0.53", "H -2.19 -0.34 -1.09", "O 0.24 2.06 -4.05", "O 0.57 -0.26 -6.18", "Hf 4.06 5.90 -2.71", "O 4.71 4.08 -4.94", "F -0.77 -1.23 -3.34", "Hf 2.30 6.18 -7.77", "Hf 5.28 7.71 -7.30", "O 4.11 2.37 -6.82", "Hf 5.12 4.39 -7.02", "O 2.11 3.19 -5.47", "F 2.50 0.53 -4.53", "O -1.50 0.50 -4.97", "O 4.93 0.50 -5.23", "Hf 1.10 3.91 -3.83", "F 5.66 2.17 -3.57", "F 1.60 -1.76 -4.24", "F 0.33 -3.06 -1.99", "F 2.19 4.79 -2.25", "F -1.97 1.53 -2.56", "Hf 6.65 3.94 -4.00", "O 6.43 5.93 -7.25", "O 6.14 5.83 -3.63", "F -3.53 -0.90 -3.10", "O 3.34 4.38 -8.35"]}, "run_times": ["the ground state of a slab in VASP, in PBEsol and then r²SCAN and then HSE06, with its answer to a field (146 atoms): 4,511 s on 16 vCPUs (Intel Xeon).", "a core hole of a slab in VASP, in PBEsol and then r²SCAN and then HSE06, 8 runs (146 atoms): 2,621 to 5,224 s each on 16 vCPUs (AMD EPYC, Intel Xeon)."]}